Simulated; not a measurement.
{"formula": "CmZrO4", "space_group": "R-3m", "property": "orbital make-up of the electronic states", "method": {"name": "r²SCAN, with Löwdin's projections of the states", "program": "our DFT code", "known_error": "In our tests on 61 crystals, our DFT code and VASP agreed within 0.05 eV on a centre and 1 point on a share nine times in ten, but another choice of orbitals often changes a share by 10 to 60% of itself, and typically moves a centre by 0.1 eV, or by 0.3 for an early metal's d and 0.7 for a metal's p."}, "notes": ["Our DFT code projects the states on free atoms' orbitals, made orthogonal by Löwdin's method, and our own script averages over energy, so counts and shares are approximate.", "A shell's centre is the mean energy of the middle 80% of its filled states, over all its element's atoms, and its marks are the means around their 10% and 90% points. Its count includes its share of the bonds, so a formally empty shell has one too.", "What a shell has below the lowest energy that is counted, as in the 2s bands of N, O and F, is left out, so its count can be short.", "Energies are from the valence-band top, and states are counted down to −12 eV. A shell may have gaps between its marks, so its centre is a mean and needn't be a level. Weight in a distant band can pull a mark far out, and the centre too.", "In reality the 5f states of Cm are much changed by spin–orbit coupling and by correlation, which are left out, so their figures are only a rough guide.", "The shares of the highest filled and the lowest empty state are means over any states that are degenerate with them. Those within 0.3 eV can differ, since a flatter band nearby can outweigh that state.", "The rest of the states lies in shells that aren't named, such as most elements' outer s, or in no orbital, as between the atoms. Most metals' empty p shells aren't projected on, so their neighbours' counts and shares take in part of that weight.", "The d shell of Cm is wide enough to take in part of the neighbours' states, so its weight in the filled states can be too high.", "The remaining notes are on the crystal's structure and ground state.", "Nearly all the compounds of Cm from which the hull is built are copies of like elements' compounds, so a missing competing phase is likelier than usual.", "A partly filled 5f shell has several states in r²SCAN, and a calculation can end in one that is up to 0.1 eV per atom above the lowest, with another gap and another ranking of the magnetic orders.", "The ground state's moments on curium are the spins alone, without the orbital moments that spin–orbit coupling brings. The real moments on curium, and their order, may be quite different, or they may vanish.", "r²SCAN puts the filled 5f levels of curium too high and the empty ones too low, so the real gap may be much wider than r²SCAN's, as it was by 1.5 to 2 eV in our tests of three dioxides.", "r²SCAN can choose the wrong magnetic order, or give one to a crystal that really has none."], "values": {"filled_shells": {"Cm 6d": {"electrons_per_atom": 1.3, "centre_eV": -3.64, "lower_mark_eV": -4.8, "upper_mark_eV": -1.5}, "Cm 5f": {"electrons_per_atom": 6.8, "centre_eV": -1.77, "lower_mark_eV": -3.2, "upper_mark_eV": -0.6}, "Zr 4d": {"electrons_per_atom": 1.7, "centre_eV": -3.52, "lower_mark_eV": -4.7, "upper_mark_eV": -1.2}, "O 2p": {"electrons_per_atom": 4.8, "centre_eV": -2.61, "lower_mark_eV": -4.4, "upper_mark_eV": -0.7}}, "shares_within_0.3_eV_of_the_valence_band_top_percent": {"O 2p": 62, "Cm 5f": 34, "Zr 4d": 2, "Cm 6d": 1, "the rest": 2}, "shares_within_0.3_eV_of_the_conduction_band_bottom_percent": {"Cm 5f": 55, "O 2p": 39, "Zr 4d": 2, "Cm 6d": 1, "the rest": 4}, "shares_of_the_highest_filled_state_percent": {"O 2p": 68, "Cm 5f": 29, "Cm 6d": 1, "the rest": 2}, "shares_of_the_lowest_empty_state_percent": {"Cm 5f": 60, "O 2p": 33, "Zr 4d": 2, "Cm 6d": 1, "the rest": 4}}, "structure": {"cell": {"a": 3.735, "c": 17.934}, "sites": [["Cm", "3a", 0, 0, 0], ["Zr", "3b", 0, 0, 0.5], ["O", "6c", 0, 0, 0.13], ["O", "6c", 0, 0, 0.3802]], "relaxed_in": "r²SCAN", "starting_structure": "a guess, made by putting other elements into another crystal's structure, with its cell estimated from like compounds, by learned potentials and a fit to DFT's volumes"}, "ground_state": {"method": "r²SCAN", "program": "our DFT code", "energy_above_hull_meV_per_atom": 55, "magnetic_order": "antiferromagnetic"}, "run_times": {"this_property": ["Our DFT code, r²SCAN single point with density of states (24 atoms, 100 k-points, 720-point k-mesh for the density of states, spin-polarised): 98 s on 16 vCPUs (Intel Xeon)."]}}